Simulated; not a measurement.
{"formula": "In4AsP3", "space_group": "Amm2", "property": "point defect", "of": {"defect": "As vacancy"}, "method": {"name": "r²SCAN+rVV10 supercell at one k-point, searched from several starting structures in PBEsol, corrected for its size, and set against HSE06's band edges", "program": "VASP 6.6.1, with our DFT code for the band edges and the permittivity, and pydefect 0.10.1 for the correction", "known_error": "This sort of defect wasn't checked systematically, but donors' levels deeper than 0.1 eV were 0.4 eV from measured ones on average, and anion vacancies' 0.6 eV; formation energies were 0.5 eV off for Schottky and Frenkel pairs, nearly all in halides, and a like calculation of neutral oxygen vacancies was 0.8 eV off."}, "notes": ["Charges from +1 to −5 were calculated, in a supercell of 48 atoms whose images lie 11.1 Å apart. There, at one mean-value k-point, away from Γ, VASP relaxed 21 defect structures with PBEsol, and then, with r²SCAN+rVV10, the best at each charge that the defect held. A relaxation stops, often at its first step in the second functional, once it is predicted to gain under 4 meV more in the first or 8 meV in the second, and that gain is counted. One that runs out of steps may have up to 50 meV left. The size correction (after Kumagai and Oba) uses a static permittivity of 13.1 to 13.2 by axis."], "caution": "Some of these results are doubtful; see the notes after them.", "values": {"host_band_gap_eV": 1.1, "stable_charges": [1, -1], "further_charges_may_be_stable": true, "transition_levels": [{"charges": "+1/-1", "above_valence_band_eV": 0.77, "below_conduction_band_eV": 0.33}], "formation_energy_with_fermi_level_at_valence_band_top_eV": {"+1": 1.08, "0": 1.94, "-1": 2.62, "-2": 4.27}, "formation_energy_with_fermi_level_in_mid_gap_eV": 1.63, "growth_for_these_energies": {"favours_the_defect": "most", "chemical_potentials_from_elements_at_0_K_eV": {"As": -0.72}, "in_equilibrium_with": ["elemental In", "solid InAs from the Materials Project"]}, "opposite_growth": {"chemical_potentials_from_elements_at_0_K_eV": {"As": -0.01}, "in_equilibrium_with": ["elemental P", "solid InAs from the Materials Project", "solid InP from the Materials Project"], "adds_to_formation_energy_eV": 0.7}, "capture_of_a_carrier": {"charge_before": -1, "captures": "hole", "zero_phonon_line_eV": 0.68, "relaxation_energy_eV": 0.24, "mean_phonon_energy_meV": 16, "huang_rhys_factor": 15.4, "classical_barrier_to_nonradiative_capture_eV": 0.2, "emission_peak_if_radiative_eV": 0.44, "emission_width_at_300_K_eV": 0.27}}, "structure": {"cell": {"a": 4.195, "b": 8.392, "c": 11.87}, "sites": [["In", "2a", 0, 0, 0], ["In", "2a", 0, 0, 0.4955], ["In", "4e", 0.5, 0.2456, 0.2438], ["As", "2b", 0.5, 0, 0.8704], ["P", "2b", 0.5, 0, 0.371], ["P", "4d", 0, 0.2493, 0.6208]], "relaxed_in": "r²SCAN+rVV10", "starting_structure": "a calculated one from the Materials Project"}, "ground_state": {"method": "r²SCAN+rVV10", "program": "our DFT code", "energy_above_hull_meV_per_atom": 4, "magnetic_order": "none"}, "notes_on_the_results": {"notes": ["Aligned by the mean electrostatic potential, HSE06's valence-band top lies 0.20 eV below r²SCAN+rVV10's, and its conduction-band bottom 0.13 eV above r²SCAN+rVV10's, whose gap is 0.77 eV with the supercell's settings. Unless it is said below, a deep level stays put while those edges move, so its depth changes by that edge's shift.", "The level (+1/−1) takes more than one electron at once, but there the charge 0 lies 0.09 eV higher, so near that a negative U isn't shown.", "At a charge of −1, its 4 nearest In (at first 2.61 Å away) move about 0.4 Å inwards. At a charge of +1, its 4 nearest In (at first 2.61 Å away) move by up to 0.4 Å outwards and 0.5 Å inwards.", "These energies put the crystal 4 meV per atom above its competing phases of other formulas, which is within the functional's error, so it is taken as level with them, which narrows the chemical potentials' range or fixes them.", "At a charge of −1 the defect can capture a hole from the valence-band top, which frees 0.68 eV. The atoms then move, by 5.1 amu^½ Å in mass-weighted distance, and give 0.24 eV to phonons, so the emission peaks at 0.44 eV. Of that relaxation, 0.03 eV is the correction for the cell's size, mostly for the ions' polarisation beyond it. The motion and its forces are only those within the cell. By the forces that set off that motion, the phonons' mean energy is 16 meV, and so the Huang–Rhys factor is 15. That makes the band 0.14 eV wide at half its height in the cold, and 0.27 eV at 300 K. The two states' parabolas cross 0.20 eV up, which is the classical barrier to capture without light. Any error in HSE06's gap passes into these energies. This capture is at the level (0/−1), 0.68 eV above the valence-band top and 0.42 eV below the conduction-band bottom. That isn't among the levels above, since the state at a charge of 0 misses being stable by 0.09 eV where it comes nearest. In that state, with one unpaired electron and 32% of the atoms' spin on two In, its 4 nearest In (at first 2.61 Å away) move about 0.3 Å inwards. Stiff modes rule the phonons' mean energy, so the Huang–Rhys factor is a lower bound. In our tests in GaN, this method's emission peaks were 0.15 to 0.9 eV too low.", "With the Fermi level at the valence-band top, the formation energy is 5.92 eV at a charge of −3, 8.23 eV at −4 and 10.60 eV at −5. By these runs those charges are never stable, and in a larger cell the defect may not keep them.", "The remaining notes are on the crystal's structure and ground state.", "At its size, the gap in r²SCAN+rVV10 is typically 20 to 40% too narrow, by our tests, and can be under half the real one."]}, "run_times": {"this_property": ["Our DFT code, r²SCAN single point, 2 runs (8 atoms): 9 s (54 k-points) and 14 s (225 k-points) on 4 vCPUs (AMD EPYC).", "Our DFT code, r²SCAN single point with band energies (8 atoms, 120 k-points, bands at 124 k-points): 11 s on 16 vCPUs (AMD EPYC).", "Our DFT code, r²SCAN single point with band energies, 2 runs (8 atoms, bands at 4 k-points): 7 s (96 k-points) and 10 s (120 k-points) on 4 vCPUs (AMD EPYC).", "Our DFT code, HSE06 single point with band energies (8 atoms, 105 k-points, bands at 1 k-point): 61 s on 16 vCPUs (AMD EPYC).", "Our DFT code, r²SCAN DFPT Γ-point phonons, permittivity and Born charges with their ground state (8 atoms, 225 k-points, further k-points of its own for the field's response): 78 s on 16 vCPUs (AMD EPYC).", "pydefect, finite-size charge corrections, 25 runs: 2 to 3 s each on 4 vCPUs, summing to 54 s.", "Its runs, timed or not, include those on the perfect crystal, and any on an element, but not those behind its hull of competing phases."]}}